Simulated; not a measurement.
{"formula": "KGa3", "space_group": "I-4m2", "property": "band gap under pressure", "method": {"name": "r²SCAN, from cells of slightly less and more volume with the shape and atoms relaxed, at 0 K", "program": "dft", "known_error": "In our tests of r²SCAN on nine mostly stiff crystals without moments, the gap's dE/d ln V was on average 1.0 eV from the measured one and its dE/dP 7 meV per GPa, though a soft crystal's error per GPa can be many times that."}, "caution": "Some of these results are doubtful; see the notes after them.", "values": {"gap_slope_with_pressure_meV_per_GPa": -26.4, "gap_slope_with_log_volume_eV": 1.04, "least_direct_gap_slope_with_log_volume_eV": 0.83, "hydrostatic_bulk_modulus_GPa": 39.3}, "structure": {"cell": {"a": 6.232, "c": 14.716}, "sites": [["K", "2a", 0, 0, 0], ["K", "4f", 0, 0.5, 0.1264], ["Ga", "2b", 0, 0, 0.5], ["Ga", "8i", 0.2058, 0, 0.2219], ["Ga", "8i", 0.3061, 0, 0.3923]], "relaxed_in": "r²SCAN", "starting_structure": "a measured one from the Crystallography Open Database"}, "ground_state": {"method": "r²SCAN", "program": "dft", "energy_above_hull_meV_per_atom": 0, "band_gap_eV": 0.42, "magnetic_order": "none"}, "notes_on_the_results": {"notes": ["With 2% less and more volume (steps of 0.02 in ln V), and the shape and atoms relaxed, the pressure changes by +0.82 and −0.75 GPa, which is a bulk modulus of 39.3 GPa. Each 1% of volume changes a by 0.35% and c by 0.30%.", "The r²SCAN gap changes by −21 meV when squeezed and by +20 meV when stretched, so dE/d ln V is 1.04 eV and dE/dP is −26.4 meV per GPa.", "The least direct gap changes by −17 meV when squeezed and by +16 meV when stretched, so its dE/d ln V is 0.83 eV and its dE/dP is −21.2 meV per GPa.", "A slope of under 1 eV in the volume is within the method's error, so even its sign is unsure.", "The remaining notes are on the crystal's structure and ground state.", "In r²SCAN, a gap as narrow as this crystal's is often half the real one, or less."]}, "run_times": {"this_property": ["r²SCAN relaxation in a fixed cell, 5 runs (12 atoms, 147 k-points): from 12 s (3 steps) to 15 s (4 steps) on 16 vCPUs (AMD EPYC), summing to 68 s.", "r²SCAN single point with band energies, 3 runs (12 atoms, 75 k-points, bands at 35 k-points): 26 to 28 s each on 4 vCPUs (AMD EPYC), summing to 80 s.", "Together these used 23 vCPU-minutes."]}}